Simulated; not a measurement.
{"material": "amorphous Si₇₉N₁₄H₇ at 2.344 g/cm³", "nominal_atomic_percent": {"H": 7.0, "N": 14.0, "Si": 79.0}, "how_its_cells_were_made": "Learned potentials (NEPs) cooled 6 melts of about 105 atoms (starting temperature 2900 to 3200 K) at 6.4 to 440 K/ps, at the stated density. Of several coolings of each, the amorphous one of lowest energy was annealed by the learned potential PET-MAD. The amorphous ones were 5 from NEP89 and 1 from the NEP fitted to PBEsol. VASP, in r²SCAN+rVV10 without spin, then relaxed each glass's atoms at 0 K. Springs hindered gas molecules from forming while it was hot. The density is an input. So fast a quench leaves far more dangling bonds than a real film has, and the composition may really crystallise or unmix.", "cell": "Number 5 of 6. One cell's values scatter about the glass's.", "atoms_in_the_cell": {"H": 8, "N": 14, "Si": 83}, "structure": {"method": "A learned potential's quench, last relaxed in r²SCAN+rVV10 by our DFT code.", "cubic_cell_side_angstrom": 12.155, "positions_angstrom": {"H": [[6.45, 4.2, 6.57], [6.85, 4.22, 4.17], [9.79, 5.97, 4.4], [1.32, 0.01, 6.28], [8.04, 11.39, 9.19], [8.31, 10.85, 3.58], [9.73, 2.12, 1.01], [0.36, 11.38, 8.18]], "N": [[4.58, 1.53, 5.4], [6.0, 0.98, 7.68], [1.97, 2.73, 10.0], [4.34, 10.12, 11.76], [3.1, 1.16, 7.88], [4.77, 2.28, 9.84], [4.39, 9.91, 8.91], [8.68, 4.56, 0.12], [3.0, 0.0, 10.38], [4.12, 11.16, 6.4], [0.28, 1.72, 7.99], [5.8, 11.97, 10.32], [3.27, 3.05, 3.4], [1.93, 2.44, 5.73]], "Si": [[6.39, 0.01, 11.96], [9.65, 5.19, 10.94], [5.75, 8.8, 8.56], [11.34, 8.68, 11.82], [10.42, 9.0, 5.5], [11.05, 2.23, 0.28], [2.88, 0.2, 1.45], [0.47, 3.01, 9.12], [9.01, 10.25, 9.14], [1.0, 4.97, 7.78], [10.09, 10.59, 11.19], [11.51, 6.52, 8.36], [0.07, 0.96, 3.33], [0.18, 6.57, 3.33], [4.37, 6.31, 4.91], [1.07, 10.08, 8.33], [8.22, 6.28, 9.44], [2.09, 12.02, 3.61], [11.76, 4.34, 3.87], [3.82, 8.49, 12.04], [7.25, 1.55, 2.82], [9.11, 3.35, 7.08], [1.07, 9.52, 10.68], [2.92, 4.75, 3.88], [2.35, 7.6, 10.53], [11.29, 9.78, 3.36], [2.11, 6.16, 2.08], [4.58, 3.73, 0.81], [11.64, 12.14, 12.01], [2.76, 6.48, 8.47], [9.79, 3.43, 4.75], [3.19, 1.54, 9.57], [1.81, 11.6, 11.6], [10.86, 1.72, 7.22], [5.91, 5.59, 6.47], [8.13, 10.78, 0.37], [4.36, 11.0, 10.28], [9.43, 5.7, 7.53], [5.91, 7.34, 3.38], [1.43, 5.85, 11.82], [8.65, 7.49, 1.98], [4.87, 9.44, 2.99], [8.61, 11.79, 2.44], [4.45, 0.67, 6.91], [6.25, 2.09, 0.82], [10.65, 1.31, 4.96], [10.92, 11.71, 2.12], [3.16, 7.72, 6.39], [8.9, 10.09, 6.8], [1.47, 9.7, 3.59], [3.36, 9.98, 7.47], [4.78, 3.84, 10.63], [8.23, 2.53, 9.59], [4.82, 11.0, 1.09], [7.36, 1.42, 6.6], [6.11, 5.7, 10.24], [1.61, 1.29, 6.97], [11.5, 6.56, 10.83], [6.15, 1.25, 9.39], [6.71, 9.28, 6.42], [6.06, 0.83, 4.7], [12.07, 8.47, 7.05], [8.1, 5.26, 1.62], [7.71, 8.52, 9.94], [7.83, 3.18, 11.69], [7.58, 8.5, 0.15], [10.94, 7.97, 1.97], [0.37, 2.93, 2.04], [2.55, 4.38, 10.34], [1.33, 4.07, 5.5], [5.3, 10.67, 5.13], [7.14, 7.23, 5.35], [1.22, 7.92, 5.15], [5.69, 7.14, 12.1], [8.01, 3.7, 3.37], [5.06, 6.53, 8.39], [5.78, 5.65, 1.67], [2.74, 2.62, 1.76], [3.1, 1.82, 4.59], [9.31, 0.15, 6.54], [9.39, 6.9, 5.48], [2.88, 8.44, 2.11], [10.51, 3.09, 10.29]]}}, "density": {"method": "It's an input.", "g_per_cm3": 2.34}, "pressure": {"method": "The static pressure at that density, in r²SCAN+rVV10 by our DFT code.", "known_error": "It was within 1.5 GPa of VASP's in 19 films. It depends on the quench, and isn't a prediction of a deposited film's stress.", "gpa": -0.2}, "thermal_conductivity": {"method": "Calculated by the harmonic theory of Allen and Feldman, in r²SCAN+rVV10 without spin, by our plane-wave PAW DFT code. That relaxed the cell's atoms again at its volume, to 0.003 eV/Å, and found its force constants by perturbation theory, at 500 eV and the k-point (¼, ¼, ¼). They were interpolated to 4×4×4 wavevectors. The long-ranged forces of the Born charges are left out in this cell, where the filled and empty levels at that k-point, which may be a defect's, lie within 0.5 eV, and the levels there are smeared by 0.05 eV. A mode's diffusivity sums its couplings to the others by the heat flux, and we gave that sum's delta function a Gaussian's standard deviation of 1.2 meV, which is four spacings of the lower half of the modes. The modes have Bose–Einstein statistics, and the structure is frozen at every temperature. Anharmonicity, the long free paths of sound waves, any electrons' heat and a film's interfaces are left out.", "known_error": "It failed its check, and can read far too low. For 17 films of silicon nitride, silicon and carbon at room temperature, it gave a median 0.7 of the measured value, and 0.4 to 1.0 for eight in ten. It told them apart no better than one constant does. Hydrogenated silicon came out at a third of the measured value, and a bulk diamond-like carbon at under a tenth. Three carbon films read 0.8 to 1.5 at room temperature, and 0.4 to 0.9 at 100 K.", "cautions": ["Some of these results are doubtful; see the notes after them."], "at_300_k_w_per_m_k": 0.687, "along_x_y_and_z_at_300_k_w_per_m_k": [0.656, 0.678, 0.727], "by_temperature_w_per_m_k": {"100 K": 0.398, "150 K": 0.53, "200 K": 0.609, "250 K": 0.657, "300 K": 0.687, "400 K": 0.721, "500 K": 0.738, "600 K": 0.748}, "notes_on_the_results": {"cautions": ["In this cell, halving or doubling the Gaussian changes the value at 100 K by 14%."]}}, "run_times": ["r²SCAN+rVV10 relaxation, perturbation theory and Allen–Feldman sums in our DFT code (105 atoms): 749 s on 16 vCPUs (AMD EPYC)."]}